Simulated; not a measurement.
{"formula": "Na2CaZnAs2", "space_group": "Pmc2_1", "property": "electric field gradients and quadrupole couplings", "method": {"name": "r²SCAN", "program": "dft", "known_error": "In our tests on 74 crystals, 83 quadrupole couplings of various elements lay typically 10% from the measured ones, and within 25% four times in five, though small ones can be far off."}, "notes": ["The gradients are for atoms at rest. Vzz is the tensor's principal value of largest size. A coupling is the size of eQVzz/h, for the isotope's tabulated quadrupole moment Q (Stone, IAEA, INDC(NDS)-0833, 2021). A site's number counts its element's sites in the structure's order."], "caution": "Some of these results are doubtful; see the notes after them.", "structure": {"cell": {"a": 4.299, "b": 8.375, "c": 7.299}, "sites": [["Na", "2a", 0, 0.1624, 0], ["Na", "2b", 0.5, 0.0844, 0.3259], ["Ca", "2a", 0, 0.4469, 0.3575], ["Zn", "2b", 0.5, 0.3176, 0.7004], ["As", "2a", 0, 0.1727, 0.6104], ["As", "2b", 0.5, 0.3846, 0.0696]], "relaxed_in": "r²SCAN", "starting_structure": "a calculated one from the Alexandria database"}, "values": {"sites": {"Na1": {"Vzz_1e21_V_per_m2": -0.64, "asymmetry": 0.89, "isotope": "23Na", "quadrupole_coupling_size_MHz": 1.61, "highest_NQR_line_MHz": 0.902}, "Na2": {"Vzz_1e21_V_per_m2": 0.34, "asymmetry": 0.1, "isotope": "23Na", "quadrupole_coupling_size_MHz": 0.843, "highest_NQR_line_MHz": 0.422}, "Ca": {"Vzz_1e21_V_per_m2": 1.27, "asymmetry": 0.26, "isotope": "43Ca", "quadrupole_coupling_size_MHz": 1.26, "highest_NQR_line_MHz": 0.267}, "Zn": {"Vzz_1e21_V_per_m2": -3.09, "asymmetry": 0.85, "isotope": "67Zn", "quadrupole_coupling_size_MHz": 9.13, "highest_NQR_line_MHz": 2.47}, "As1": {"Vzz_1e21_V_per_m2": -11.6, "asymmetry": 0.71, "Vzz_axis": "at 88° to its shortest bond (to Zn)", "isotope": "75As", "quadrupole_coupling_size_MHz": 87.5, "highest_NQR_line_MHz": 47.3}, "As2": {"Vzz_1e21_V_per_m2": -12.8, "asymmetry": 0.89, "Vzz_axis": "along a", "isotope": "75As", "quadrupole_coupling_size_MHz": 96.2, "highest_NQR_line_MHz": 54.1}}}, "ground_state": {"method": "r²SCAN", "program": "dft", "energy_above_hull_meV_per_atom": 0, "magnetic_order": "none"}, "notes_on_the_results": {"notes": ["By Löwdin's projections, As1's p orbital along the axis of Vzz holds 1.64 electrons, and the two across it 1.51 each on average; As2's p orbital along the axis of Vzz holds 1.56 electrons, and the two across it 1.48 each on average. These counts move charge from anions to cations, so they compare only between sites with like neighbours, and to about 0.03 electron. In our tests an imbalance of under 0.2 electron followed the gradient poorly.", "Where the asymmetry is near 1, Vzz's sign and axis say little.", "The remaining notes are on the crystal's structure and ground state.", "At its size, the gap in r²SCAN is typically 20 to 40% too narrow, by our tests, and can be under half the real one."]}, "run_times": {"this_property": ["r²SCAN single point with electric field gradients (12 atoms, 144 k-points): 25 s on 4 vCPUs (AMD EPYC).", "r²SCAN single point (12 atoms, 144 k-points): 32 s on 4 vCPUs (AMD EPYC).", "Together these used 3.8 vCPU-minutes."]}}